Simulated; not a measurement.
{"formula": "CaLaRu2Ge2", "space_group": "P4mm", "property": "relaxed structure and formation energy", "method": {"name": "r²SCAN", "program": "dft", "known_error": "On alloys and other crystals with few anions or none in our tests, it missed measured formation enthalpies by 0.05 eV per atom and volumes by 1.5% on average. Its competing phases and elements may have used any of our builds. Put on one zero, their energies agreed within 0.13 meV per atom in nine of ten, but about one magnetic run in fifty ended in another state."}, "notes": ["A learned potential took the relaxation's first steps, and DFT finished it. No distortion of lower symmetry was looked for, except any that an order of spins or orbitals brings, so the crystal may be unstable against one.", "The hull is built from a list of measured and predicted phases of these elements, in the same method. Most of those were relaxed by a learned potential and then loosely by DFT, which in a few left the potential's cell as it was.", "In our tests the cohesive energies of 22 transition metals missed by 0.4 eV per atom on average, and a compound carries its elements' errors in proportion.", "The states at the Fermi level are averaged over about 0.1 eV.", "A label such as Ge1 counts that element's sites, in the structure's order.", "Our list of phases has no other structure of this formula, so none was compared."], "values": {"formation_energy_eV_per_atom": -0.675, "energy_above_hull_meV_per_atom": 0, "cohesive_energy_eV_per_atom": 5.07, "band_gap_eV": 0.0, "states_at_fermi_level_per_eV_per_atom": 0.61, "unenhanced_sommerfeld_coefficient_mJ_per_K2_per_mol_of_atoms": 1.45, "density_g_per_cm3": 6.81, "volume_Å3_per_atom": 21.4, "magnetic_order": "none", "dimensions_of_bonding": 3, "is_polar": true, "nearest_neighbours_Å": {"Ru–Ge": 2.5, "Ca–Ru": 3.02, "La–Ru": 3.05}, "neighbours": {"Ca": "4 Ru at 3.02 Å and 6 Ge (4 at 3.19, 1 at 3.35 and 1 at 3.45 Å)", "La": "4 Ru at 3.05 Å and 6 Ge (4 at 3.20, 1 at 3.37 and 1 at 3.43 Å)", "Ru": "4 Ge (2 at 2.50 and 2 at 2.51 Å), 2 Ca at 3.02 Å, 2 La at 3.05 Å and 4 Ru at 3.07 Å", "Ge1": "4 Ru at 2.51 Å, 4 La at 3.20 Å and 2 Ca at 3.35 and 3.45 Å", "Ge2": "4 Ru at 2.50 Å, 4 Ca at 3.19 Å and 2 La at 3.37 and 3.43 Å"}, "shortest_distances_of_other_pairs_Å": {"Ge–Ge": 3.95}, "lowest_mixture_of_other_formulas": [{"formula": "LaRu2Ge2", "space_group": "I4/mmm", "share_of_atoms": 0.417, "formation_energy_eV_per_atom": -0.738, "structure_is_from": "the Materials Project"}, {"formula": "Ca2Ge", "space_group": "Pnma", "share_of_atoms": 0.25, "formation_energy_eV_per_atom": -0.723, "structure_is_from": "the Materials Project"}, {"formula": "LaRuGe", "space_group": "P4/nmm", "share_of_atoms": 0.25, "formation_energy_eV_per_atom": -0.743, "structure_is_from": "the Materials Project"}, {"formula": "Ru", "share_of_atoms": 0.083}], "energy_above_that_mixture_meV_per_atom": 0}, "structure": {"cell": {"a": 4.345, "c": 6.802}, "sites": [["Ca", "1a", 0, 0, 0], ["La", "1b", 0.5, 0.5, 0.3777], ["Ru", "2c", 0.5, 0, 0.6919], ["Ge", "1a", 0, 0, 0.5078], ["Ge", "1b", 0.5, 0.5, 0.8735]], "relaxed_in": "r²SCAN", "before_relaxation": {"source": "a calculated one from the Open Quantum Materials Database", "space_group": "P4mm", "cell": {"a": 4.367, "c": 6.781}, "sites": [["Ca", "1a", 0, 0, 0], ["La", "1b", 0.5, 0.5, 0.3718], ["Ru", "2c", 0.5, 0, 0.6877], ["Ge", "1a", 0, 0, 0.4993], ["Ge", "1b", 0.5, 0.5, 0.8735]]}}, "notes_on_the_results": {"notes": ["The formation energy is relative to fcc Ca, double hcp La, hcp Ru and diamond Ge.", "No lower state came from starting with parallel or opposed spins."]}, "run_times": {"relaxation_and_ground_state": ["The learned potential PET-MAD, first guess at the structure, which DFT may not use (6 atoms): 12 s on 4 vCPUs (Intel Xeon).", "r²SCAN single point, 10 runs: from 8 s (6 atoms, 256 k-points, light settings) to 24 s (12 atoms, 128 k-points, spin-polarised, light settings) on 4 vCPUs (AMD EPYC), summing to 2.8 min.", "r²SCAN single point (12 atoms, 128 k-points, spin-polarised, light settings): 15 s on 16 vCPUs (AMD EPYC).", "r²SCAN relaxation (6 atoms, 294 k-points, 6 steps): 19 s on 4 vCPUs (AMD EPYC).", "r²SCAN single point with band energies (6 atoms, 384 k-points, bands at 179 k-points): 20 s on 4 vCPUs (AMD EPYC).", "Together these used 19 vCPU-minutes."]}}